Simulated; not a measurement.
{"formula": "NaPtCd2", "space_group": "Fm-3m", "property": "orbital make-up of the electronic states", "method": {"name": "r²SCAN, with Löwdin's projections of the states", "program": "our DFT code", "known_error": "In our tests on 61 crystals, our DFT code and VASP agreed within 0.05 eV on a centre and 1 point on a share nine times in ten, but another choice of orbitals often changes a share by 10 to 60% of itself, and typically moves a centre by 0.1 eV, or by 0.3 for an early metal's d and 0.7 for a metal's p."}, "notes": ["Our DFT code projects the states on free atoms' orbitals, made orthogonal by Löwdin's method, and our own script averages over energy, so counts and shares are approximate.", "A shell's centre is the mean energy of the middle 80% of its filled states, over all its element's atoms, and its marks are the means around their 10% and 90% points. Its count includes its share of the bonds, so a formally empty shell has one too.", "In our tests against measurement (in arXiv:1505.05245 and arXiv:2007.11150), r²SCAN put the d states of Zn and Cd 1.6 to 3.2 eV too high.", "Energies are from the Fermi level, and states are counted down to −12 eV, or −17 for Cd 4d. A shell may have gaps between its marks, so its centre is a mean and needn't be a level. Weight in a distant band can pull a mark far out, and the centre too.", "Densities of states are of both spins, and are converged to about 5%, except beside narrow peaks and in dips. Those at the Fermi level are averaged over about 0.1 eV, so beside a steep edge they take in its tail.", "These states are calculated without spin–orbit coupling, which would split Pt 5d."], "caution": "Some of these results are doubtful; see the notes after them.", "structure": {"cell": {"a": 6.681}, "sites": [["Na", "4a", 0, 0, 0], ["Pt", "4b", 0.5, 0.5, 0.5], ["Cd", "8c", 0.25, 0.25, 0.25]], "relaxed_in": "r²SCAN", "starting_structure": "a calculated one from the Open Quantum Materials Database"}, "values": {"filled_shells": {"Pt 5d": {"electrons_per_atom": 9.4, "centre_eV": -2.77, "lower_mark_eV": -3.9, "upper_mark_eV": -2.0}, "Cd 4d": {"electrons_per_atom": 10.0, "centre_eV": -9.08, "lower_mark_eV": -9.4, "upper_mark_eV": -8.7}}, "states_at_the_fermi_level_per_eV_per_atom": 0.33, "mean_states_per_eV_per_atom_in_ranges_from_the_fermi_level": {"−1.5 to 0 eV": 0.29, "−0.3 to 0 eV": 0.35, "0 to 0.3 eV": 0.32, "0 to 1.5 eV": 0.29}, "shares_at_the_fermi_level_percent": {"Pt 5d": 16, "Cd 4d": 1, "the rest": 83}, "states_at_the_fermi_level_per_eV_per_atom_of_its_element": {"Pt 5d": 0.22, "Cd 4d": 0.005}}, "ground_state": {"method": "r²SCAN", "program": "our DFT code", "energy_above_hull_meV_per_atom": 37, "magnetic_order": "none"}, "notes_on_the_results": {"notes": ["Within 1.5 eV of the Fermi level the density of states, per eV and atom and averaged over about 0.1 eV, is highest (0.35) at −0.25 eV. Within 1.5 eV of the Fermi level it is lowest (0.22) at the lower end of that range.", "The rest of the states lies in shells that aren't named, such as most elements' outer s, or in no orbital, as between the atoms. At the Fermi level it is so large that the named shells are a poor description. Most metals' empty p shells aren't projected on, so their neighbours' counts and shares take in part of that weight.", "The remaining notes are on the crystal's structure and ground state.", "Another structure of this formula, one built by analogy with a form of CaPdCd₂, in space group Pnma, lies 28 meV per atom below the crystal."]}, "run_times": {"this_property": ["Our DFT code, r²SCAN single point with density of states (4 atoms, 9×9×9 k-mesh, 17×17×17 k-mesh for the density of states): 6 s on 4 vCPUs (AMD EPYC)."]}}